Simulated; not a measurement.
{"formula": "SrSnOTe", "space_group": "Pnma", "property": "infrared spectrum", "method": {"name": "r²SCAN+rVV10, from the harmonic vibrations at Γ and the Born charges, with the response to a field in r²SCAN", "program": "dft", "known_error": "In our tests of r²SCAN on 200 measured infrared and Raman lines of 41 crystals, half of the frequencies were within 1.6% and nine in ten within 7%, soft ones worst, but no intensity was compared with a measurement."}, "notes": ["By symmetry, the optical modes are 8Ag + 4B1g + 8B2g + 4B3g, seen in Raman spectra alone; 7B1u + 3B2u + 7B3u, seen in infrared spectra alone; and 4Au, seen in neither.", "Only a few kinds of bond are examined in naming a mode's motion, so it may also stretch others.", "The lines are at their harmonic, transverse frequencies. Stability away from Γ wasn't calculated. Intensities are areas, averaged over directions and for a mole of the formula as it's written. A relative one has the largest as 100, and is null where symmetry forbids the line. Brackets give the direction of the field that is absorbed. Only the main shares of the kinetic energy are given.", "The values leave out spin–orbit coupling.", "The remaining notes are on the crystal's structure and ground state.", "The gap in r²SCAN+rVV10 is typically 20 to 30% too narrow, by our tests."], "caution": "The crystal's structure or ground state is in some doubt; see the notes after the results.", "structure": {"cell": {"a": 8.511, "b": 4.299, "c": 11.291}, "sites": [["Sr", "4c", 0.1631, 0.25, 0.0574], ["Sn", "4c", 0.0646, 0.25, 0.7301], ["O", "4c", 0.4727, 0.25, 0.6046], ["Te", "4c", 0.1603, 0.25, 0.3573]], "relaxed_in": "r²SCAN+rVV10", "starting_structure": "a calculated one from the Open Quantum Materials Database"}, "values": {"infrared_active_lines": 17, "strongest_line_cm-1": 517, "its_intensity_km_per_mol": 613, "total_intensity_km_per_mol": 2286, "highest_polar_longitudinal_frequency_cm-1": 568, "lines": [{"frequency_cm-1": 38, "symmetry": "Ag", "relative_intensity": null, "raman_active": true, "kinetic_energy": "Te 69%, Sn 29%"}, {"frequency_cm-1": 50, "symmetry": "B3u (∥ a)", "relative_intensity": 14, "raman_active": false, "kinetic_energy": "Te 69%, Sr 24%", "motion": "stretches Sn–Te"}, {"frequency_cm-1": 51, "symmetry": "B1g", "relative_intensity": null, "raman_active": true, "kinetic_energy": "Te 54%, Sn 45%"}, {"frequency_cm-1": 62, "symmetry": "B2g", "relative_intensity": null, "raman_active": true, "kinetic_energy": "Te 49%, Sn 29%, Sr 22%", "motion": "stretches Sn–Te"}, {"frequency_cm-1": 65, "symmetry": "Au", "relative_intensity": null, "raman_active": false, "kinetic_energy": "Sn 59%, Sr 23%", "motion": "shifts SnO groups"}, {"frequency_cm-1": 65, "symmetry": "B3u (∥ a)", "relative_intensity": 6, "raman_active": false, "kinetic_energy": "Sn 72%, Sr 22%", "motion": "shifts SnO groups"}, {"frequency_cm-1": 66, "symmetry": "B3g", "relative_intensity": null, "raman_active": true, "kinetic_energy": "Sn 63%, Te 31%", "motion": "shifts SnO groups"}, {"frequency_cm-1": 66, "symmetry": "Ag", "relative_intensity": null, "raman_active": true, "kinetic_energy": "Sn 48%, Te 33%, Sr 17%", "motion": "stretches Sn–Te"}, {"frequency_cm-1": 67, "symmetry": "B1u (∥ c)", "relative_intensity": 0, "raman_active": false, "kinetic_energy": "Sr 47%, Te 36%", "motion": "stretches Sn–Te"}, {"frequency_cm-1": 76, "symmetry": "B1u (∥ c)", "relative_intensity": 0, "raman_active": false, "kinetic_energy": "Sr 45%, Te 43%", "motion": "stretches Sn–Te"}, {"frequency_cm-1": 77, "symmetry": "Au", "relative_intensity": null, "raman_active": false, "kinetic_energy": "Sr 61%, Te 26%"}, {"frequency_cm-1": 83, "symmetry": "B2g", "relative_intensity": null, "raman_active": true, "kinetic_energy": "Te 73%, Sn 25%"}, {"frequency_cm-1": 88, "symmetry": "B2u (∥ b)", "relative_intensity": 32, "raman_active": false, "kinetic_energy": "Te 55%, Sr 40%", "motion": "stretches Sn–Te"}, {"frequency_cm-1": 88, "symmetry": "B1g", "relative_intensity": null, "raman_active": true, "kinetic_energy": "Te 41%, Sn 40%, Sr 18%", "motion": "stretches Sn–Te"}, {"frequency_cm-1": 89, "symmetry": "Ag", "relative_intensity": null, "raman_active": true, "kinetic_energy": "Sn 55%, Sr 22%, Te 19%", "motion": "shifts SnO groups"}, {"frequency_cm-1": 98, "symmetry": "Ag", "relative_intensity": null, "raman_active": true, "kinetic_energy": "Te 55%, Sn 32%", "motion": "stretches Sn–Te"}, {"frequency_cm-1": 100, "symmetry": "B2u (∥ b)", "relative_intensity": 14, "raman_active": false, "kinetic_energy": "Sn 63%, Sr 28%", "motion": "stretches Sn–Te"}, {"frequency_cm-1": 102, "symmetry": "B2g", "relative_intensity": null, "raman_active": true, "kinetic_energy": "Sn 52%, Te 22%, Sr 20%", "motion": "shifts SnO groups"}, {"frequency_cm-1": 107, "symmetry": "B3u (∥ a)", "relative_intensity": 1, "raman_active": false, "kinetic_energy": "Sr 41%, Te 41%, Sn 16%"}, {"frequency_cm-1": 107, "symmetry": "B1u (∥ c)", "relative_intensity": 2, "raman_active": false, "kinetic_energy": "Sn 47%, Te 39%"}, {"frequency_cm-1": 108, "symmetry": "B3g", "relative_intensity": null, "raman_active": true, "kinetic_energy": "Te 58%, Sn 36%", "motion": "stretches Sn–Te"}, {"frequency_cm-1": 111, "symmetry": "B3u (∥ a)", "relative_intensity": 22, "raman_active": false, "kinetic_energy": "Te 52%, Sn 39%", "motion": "stretches Sn–Te"}, {"frequency_cm-1": 111, "symmetry": "Au", "relative_intensity": null, "raman_active": false, "kinetic_energy": "Te 60%, Sn 31%", "motion": "stretches Sn–Te"}, {"frequency_cm-1": 119, "symmetry": "B3g", "relative_intensity": null, "raman_active": true, "kinetic_energy": "Sr 86%"}, {"frequency_cm-1": 120, "symmetry": "B1g", "relative_intensity": null, "raman_active": true, "kinetic_energy": "Sr 78%"}, {"frequency_cm-1": 120, "symmetry": "B2g", "relative_intensity": null, "raman_active": true, "kinetic_energy": "Te 41%, Sr 37%, Sn 21%"}, {"frequency_cm-1": 134, "symmetry": "Ag", "relative_intensity": null, "raman_active": true, "kinetic_energy": "Sr 63%, Te 23%"}, {"frequency_cm-1": 138, "symmetry": "B1u (∥ c)", "relative_intensity": 4, "raman_active": false, "kinetic_energy": "Sn 53%, Te 44%", "motion": "stretches Sn–Te"}, {"frequency_cm-1": 152, "symmetry": "B2g", "relative_intensity": null, "raman_active": true, "kinetic_energy": "Sr 54%, Sn 42%"}, {"frequency_cm-1": 159, "symmetry": "Ag", "relative_intensity": null, "raman_active": true, "kinetic_energy": "Sr 82%"}, {"frequency_cm-1": 160, "symmetry": "B1u (∥ c)", "relative_intensity": 15, "raman_active": false, "kinetic_energy": "Sr 64%, Sn 32%"}, {"frequency_cm-1": 167, "symmetry": "B2g", "relative_intensity": null, "raman_active": true, "kinetic_energy": "Sr 65%, Sn 21%"}, {"frequency_cm-1": 171, "symmetry": "B3u (∥ a)", "relative_intensity": 6, "raman_active": false, "kinetic_energy": "Sr 72%, Sn 25%"}, {"frequency_cm-1": 287, "symmetry": "B2u (∥ b)", "relative_intensity": 72, "raman_active": false, "kinetic_energy": "O 92%", "motion": "turns SnO groups"}, {"frequency_cm-1": 287, "symmetry": "Au", "relative_intensity": null, "raman_active": false, "kinetic_energy": "O 92%", "motion": "turns SnO groups"}, {"frequency_cm-1": 300, "symmetry": "Ag", "relative_intensity": null, "raman_active": true, "kinetic_energy": "O 95%", "motion": "turns SnO groups"}, {"frequency_cm-1": 305, "symmetry": "B2g", "relative_intensity": null, "raman_active": true, "kinetic_energy": "O 96%", "motion": "turns SnO groups"}, {"frequency_cm-1": 305, "symmetry": "B3g", "relative_intensity": null, "raman_active": true, "kinetic_energy": "O 97%", "motion": "turns SnO groups"}, {"frequency_cm-1": 307, "symmetry": "B1g", "relative_intensity": null, "raman_active": true, "kinetic_energy": "O 96%", "motion": "turns SnO groups"}, {"frequency_cm-1": 324, "symmetry": "B3u (∥ a)", "relative_intensity": 61, "raman_active": false, "kinetic_energy": "O 90%", "motion": "turns SnO groups"}, {"frequency_cm-1": 340, "symmetry": "B1u (∥ c)", "relative_intensity": 13, "raman_active": false, "kinetic_energy": "O 91%", "motion": "turns SnO groups"}, {"frequency_cm-1": 517, "symmetry": "B1u (∥ c)", "relative_intensity": 100, "raman_active": false, "kinetic_energy": "O 90%", "motion": "stretches Sn–O"}, {"frequency_cm-1": 535, "symmetry": "B3u (∥ a)", "relative_intensity": 10, "raman_active": false, "kinetic_energy": "O 91%", "motion": "stretches Sn–O"}, {"frequency_cm-1": 555, "symmetry": "Ag", "relative_intensity": null, "raman_active": true, "kinetic_energy": "O 91%", "motion": "stretches Sn–O"}, {"frequency_cm-1": 574, "symmetry": "B2g", "relative_intensity": null, "raman_active": true, "kinetic_energy": "O 92%", "motion": "stretches Sn–O"}]}, "ground_state": {"method": "r²SCAN+rVV10", "program": "dft", "energy_above_hull_meV_per_atom": 57, "magnetic_order": "none"}, "notes_on_the_results": {"notes": ["The Born charges, as means over directions and each element's atoms, are 2.88 for Sr, 3.12 for Sn, −2.78 for O and −3.22 for Te. A line's dipole needn't follow from the mean Born charges, since their principal values run from 1.30 to 4.16 for Sn and from −4.32 to −1.68 for Te.", "The remaining notes are on the crystal's structure and ground state.", "The crystal's relaxation moved far from the starting structure."]}, "run_times": {"this_property": ["r²SCAN+rVV10 finite-difference Γ-point phonons with their ground state (16 atoms, 60 k-points): 1.7 min on 16 vCPUs (Intel Xeon).", "r²SCAN DFPT permittivity and Born charges with their ground state (16 atoms, 60 k-points, 240-point k-mesh for the density and further k-points of its own for the field's response): 2.4 min on 16 vCPUs (AMD EPYC).", "Together these used 66 vCPU-minutes."]}}